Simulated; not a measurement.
{"formula": "C6H10N8O8Zn3", "space_group": "P2_1/c", "property": "band gap under pressure", "method": {"name": "r²SCAN+rVV10, from cells of slightly less and more volume with the shape and atoms relaxed, at 0 K", "program": "dft", "known_error": "In our tests of r²SCAN on nine mostly stiff crystals without moments, the gap's dE/d ln V was on average 1.0 eV from the measured one and its dE/dP 7 meV per GPa, though a soft crystal's error per GPa can be many times that."}, "notes": ["The remaining notes are on the crystal's structure and ground state.", "The gap in r²SCAN+rVV10 is typically 20 to 30% too narrow, by our tests."], "caution": "Some of these results are doubtful; see the notes after them.", "structure": {"cell": {"a": 7.563, "b": 14.565, "c": 6.453, "beta": 98.85}, "sites": [["Zn", "2a", 0, 0, 0], ["Zn", "4e", 0.4562, 0.2105, 0.2006], ["C", "4e", 0.2744, 0.6385, 0.7003], ["C", "4e", 0.3936, 0.0262, 0.174], ["C", "4e", 0.4199, 0.5708, 0.7562], ["O", "4e", 0.0354, 0.5493, 0.1937], ["O", "4e", 0.2545, 0.0535, 0.0614], ["O", "4e", 0.3445, 0.2383, 0.4416], ["O", "4e", 0.4733, 0.5788, 0.2687], ["N", "4e", 0.022, 0.7057, 0.6191], ["N", "4e", 0.1014, 0.623, 0.6342], ["N", "4e", 0.1412, 0.7315, 0.1738], ["N", "4e", 0.3016, 0.7286, 0.7258], ["H", "4e", 0.0804, 0.613, 0.1886], ["H", "4e", 0.1162, 0.5117, 0.1283], ["H", "4e", 0.2206, 0.2593, 0.4124], ["H", "4e", 0.4467, 0.5661, 0.9279], ["H", "4e", 0.4558, 0.0971, 0.7888]], "relaxed_in": "r²SCAN+rVV10", "starting_structure": "a measured one from the Crystallography Open Database"}, "values": {"gap_slope_with_pressure_meV_per_GPa": null, "gap_slope_with_log_volume_eV": null, "least_direct_gap_slope_with_log_volume_eV": null, "hydrostatic_bulk_modulus_GPa": null}, "ground_state": {"method": "r²SCAN+rVV10", "program": "dft", "energy_above_hull_meV_per_atom": 172, "band_gap_eV": 4.69, "magnetic_order": "none"}, "notes_on_the_results": {"notes": ["Under pressure the structure rearranges, with atoms moving by up to 0.16 Å, so the numbers that follow may be far off, and don't count as results. With 2% less and more volume (steps of 0.02 in ln V), and the shape and atoms relaxed, the pressure changes by +0.40 and −0.50 GPa, which is a bulk modulus of 22.3 GPa. Each 1% of volume changes a by 0.42%, b by 0.16% and c by 0.62%, and the angles too. The r²SCAN+rVV10 gap changes by +1 meV when squeezed and by +48 meV when stretched. Those make no single slope. The squeezed side alone gives a dE/d ln V of −0.05 eV and the stretched side 2.41, and neither counts as a result. The least direct gap changes by −1 meV when squeezed and by +51 meV when stretched. Those make no single slope. The squeezed side alone gives a dE/d ln V of 0.07 eV and the stretched side 2.53, and neither counts as a result."]}, "run_times": {"this_property": ["r²SCAN+rVV10 relaxation in a fixed cell, 9 runs (70 atoms, 60 k-points): from 61 s (10 steps) to 3.2 min (8 steps) on 16 vCPUs, summing to 20 min.", "r²SCAN+rVV10 single point with band energies, 3 runs (70 atoms, 18 k-points, bands at 47 k-points): 25 to 62 s each on 16 vCPUs (Intel Xeon), summing to 2.2 min.", "Together these used 5.8 vCPU-hours."]}}